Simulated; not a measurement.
{"formula": "Ti4Ni2Al5", "space_group": "P2/m", "property": "relaxed structure and formation energy", "method": {"name": "r²SCAN", "program": "dft", "known_error": "On alloys and other crystals with few anions or none in our tests, it missed measured formation enthalpies by 0.05 eV per atom and volumes by 1.5% on average. Its competing phases and elements may have used any of our builds. Put on one zero, their energies agreed within 0.13 meV per atom in nine of ten, but about one magnetic run in fifty ended in another state."}, "notes": ["A learned potential took the relaxation's first steps, and DFT finished it. No distortion of lower symmetry was looked for, except any that an order of spins or orbitals brings, so the crystal may be unstable against one.", "The hull is built from a list of measured and predicted phases of these elements, in the same method. Most of those were relaxed by a learned potential and then loosely by DFT, which in a few left the potential's cell as it was.", "In our tests the cohesive energies of 22 transition metals missed by 0.4 eV per atom on average, and a compound carries its elements' errors in proportion.", "The states at the Fermi level are averaged over about 0.1 eV.", "A label such as Ti1 counts that element's sites, in the structure's order.", "The formation energy is relative to ω-Ti (lower in r²SCAN than its usual form), ferromagnetic fcc Ni and fcc Al.", "Our list of phases has no other structure of this formula, so none was compared."], "structure": {"cell": {"a": 6.783, "b": 2.979, "c": 8.366, "beta": 94.41}, "sites": [["Ti", "2m", 0.2772, 0, 0.564], ["Ti", "2m", 0.3145, 0, 0.1412], ["Ni", "2n", 0.424, 0.5, 0.3642], ["Al", "1b", 0, 0.5, 0], ["Al", "2n", 0.0436, 0.5, 0.3283], ["Al", "2n", 0.3381, 0.5, 0.8558]], "relaxed_in": "r²SCAN", "before_relaxation": {"source": "a calculated one from the Alexandria database", "space_group": "P2/m", "cell": {"a": 6.818, "b": 2.985, "c": 8.435, "beta": 94.44}, "sites": [["Ti", "2m", 0.2742, 0, 0.5647], ["Ti", "2m", 0.313, 0, 0.1397], ["Ni", "2n", 0.4243, 0.5, 0.3643], ["Al", "1b", 0, 0.5, 0], ["Al", "2n", 0.0438, 0.5, 0.3272], ["Al", "2n", 0.3384, 0.5, 0.8557]]}}, "values": {"formation_energy_eV_per_atom": -0.436, "energy_above_hull_meV_per_atom": 104, "cohesive_energy_eV_per_atom": 4.62, "band_gap_eV": 0.0, "states_at_fermi_level_per_eV_per_atom": 0.51, "unenhanced_sommerfeld_coefficient_mJ_per_K2_per_mol_of_atoms": 1.2, "density_g_per_cm3": 4.37, "volume_Å3_per_atom": 15.32, "magnetic_order": "none", "dimensions_of_bonding": 3, "is_polar": false, "nearest_neighbours_Å": {"Ni–Ni": 2.42, "Ti–Ni": 2.46, "Ni–Al": 2.54, "Al–Al": 2.67}, "neighbours": {"Ti1": "4 Ni (2 at 2.50 and 2 at 2.55 Å), 6 Al (2 at 2.84, 2 at 2.85 and 2 at 2.86 Å) and 2 Ti at 2.98 Å", "Ti2": "2 Ni at 2.46 Å (75° apart), 8 Al (4 at 2.79, 2 at 2.83 and 2 at 2.91 Å) and 2 Ti at 2.98 Å", "Ni": "1 Ni at 2.42 Å, 6 Ti (2 at 2.46, 2 at 2.50 and 2 at 2.55 Å) and 2 Al at 2.54 and 2.58 Å", "Al1": "6 Al (2 at 2.67, 2 at 2.74 and 2 at 2.98 Å) and 4 Ti at 2.79 Å", "Al2": "1 Ni at 2.58 Å, 5 Al (1 at 2.74, 1 at 2.91 and 3 at 2.98 Å) and 6 Ti (2 at 2.84, 2 at 2.85 and 2 at 2.91 Å)", "Al3": "1 Ni at 2.54 Å, 5 Al at 2.67 to 3.14 Å and 6 Ti (2 at 2.79, 2 at 2.83 and 2 at 2.86 Å)"}, "lowest_mixture_of_other_formulas": [{"formula": "Ti4Ni3Al5", "space_group": "Amm2", "share_of_atoms": 0.545, "formation_energy_eV_per_atom": -0.569, "structure_is_from": "our own calculations"}, {"formula": "Ti2NiAl3", "space_group": "P6_3/mmc", "share_of_atoms": 0.273, "formation_energy_eV_per_atom": -0.544, "structure_is_from": "the Materials Project"}, {"formula": "TiAl", "space_group": "P4/mmm", "share_of_atoms": 0.182, "formation_energy_eV_per_atom": -0.444, "structure_is_from": "the Materials Project"}], "energy_above_that_mixture_meV_per_atom": 104}, "notes_on_the_results": {"notes": ["No lower state came from starting with parallel or opposed spins."]}, "run_times": {"relaxation_and_ground_state": ["The learned potential PET-OMat, first guess at the structure, which DFT may not use (11 atoms): 9 s on 4 vCPUs (Intel Xeon).", "r²SCAN single point, 4 runs (11 atoms): from 8 s (192 k-points, light settings) to 14 s (240 k-points, light settings) on 4 vCPUs, summing to 44 s.", "r²SCAN single point, 9 runs: from 6 s (11 atoms, 192 k-points, spin-polarised, light settings) to 22 s (22 atoms, 108 k-points, spin-polarised, light settings) on 16 vCPUs (AMD EPYC), summing to 1.9 min.", "r²SCAN relaxation (11 atoms, 240 k-points, 5 steps): 9 s on 16 vCPUs (AMD EPYC).", "r²SCAN single point with band energies (11 atoms, 270 k-points, bands at 372 k-points): 21 s on 16 vCPUs (AMD EPYC).", "Together these used 43 vCPU-minutes."]}}